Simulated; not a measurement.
{"formula": "DyCu4Au", "space_group": "F-43m", "property": "orbital make-up of the electronic states", "method": {"name": "r²SCAN, with Löwdin's projections of the states", "program": "our DFT code", "known_error": "In our tests on 61 crystals, our DFT code and VASP agreed within 0.05 eV on a centre and 1 point on a share nine times in ten, but another choice of orbitals often changes a share by 10 to 60% of itself, and typically moves a centre by 0.1 eV, or by 0.3 for an early metal's d and 0.7 for a metal's p."}, "notes": ["Our DFT code projects the states on free atoms' orbitals, made orthogonal by Löwdin's method, and our own script averages over energy, so counts and shares are approximate.", "A shell's centre is the mean energy of the middle 80% of its filled states, over all its element's atoms, and its marks are the means around their 10% and 90% points. Its count includes its share of the bonds, so a formally empty shell has one too.", "Energies are from the Fermi level, and states are counted down to −12 eV, or −17 for Dy 5d. A shell may have gaps between its marks, so its centre is a mean and needn't be a level. Weight in a distant band can pull a mark far out, and the centre too.", "Densities of states are of both spins, and are converged to about 5%, except beside narrow peaks and in dips. Those at the Fermi level are averaged over about 0.1 eV, so beside a steep edge they take in its tail.", "The d shell of Dy is wide enough to take in part of the neighbours' states, so its weight in the filled states and at the Fermi level can be too high.", "These states are calculated without spin–orbit coupling, which would split Au 5d.", "The remaining notes are on the crystal's structure and ground state.", "Dy is calculated as trivalent, with its 4f electrons held in the core, so their moment and levels are left out. Its PAW file is pslibrary's, regenerated with an added f projector that was set by agreement with VASP.", "The ground state's values with spin–orbit coupling are our DFT code's without it, plus the changes that VASP finds in r²SCAN, since our DFT code can't add it with our PAW files that hold 4f electrons in the core."], "caution": "Some of these results are doubtful; see the notes after them.", "values": {"filled_shells": {"Dy 5d": {"electrons_per_atom": 2.6, "centre_eV": -2.95, "lower_mark_eV": -6.0, "upper_mark_eV": -0.2}, "Cu 3d": {"electrons_per_atom": 9.7, "centre_eV": -3.07, "lower_mark_eV": -4.4, "upper_mark_eV": -2.1}, "Au 5d": {"electrons_per_atom": 9.6, "centre_eV": -4.86, "lower_mark_eV": -5.8, "upper_mark_eV": -2.8}}, "states_at_the_fermi_level_per_eV_per_atom": 0.52, "mean_states_per_eV_per_atom_in_ranges_from_the_fermi_level": {"−1.5 to 0 eV": 0.33, "−0.3 to 0 eV": 0.6, "0 to 0.3 eV": 0.36, "0 to 1.5 eV": 0.22}, "shares_at_the_fermi_level_percent": {"Dy 5d": 31, "Cu 3d": 22, "Au 5d": 1, "the rest": 46}, "states_at_the_fermi_level_per_eV_per_atom_of_its_element": {"Dy 5d": 0.96, "Cu 3d": 0.17, "Au 5d": 0.039}}, "structure": {"cell": {"a": 7.049}, "sites": [["Dy", "4a", 0, 0, 0], ["Cu", "16e", 0.6241, 0.6241, 0.6241], ["Au", "4c", 0.25, 0.25, 0.25]], "relaxed_in": "r²SCAN", "starting_structure": "a calculated one from the Open Quantum Materials Database"}, "ground_state": {"method": "r²SCAN", "program": "our DFT code", "energy_above_hull_meV_per_atom": 0, "magnetic_order_without_4f_moments": "none"}, "notes_on_the_results": {"notes": ["Within 1.5 eV of the Fermi level the density of states, per eV and atom and averaged over about 0.1 eV, is highest (0.63) at −0.20 eV. It stays above half of that from −0.53 to +0.68 eV. Within 1.5 eV of the Fermi level it is lowest (0.002) at +1.40 eV.", "The rest of the states lies in shells that aren't named, such as most elements' outer s, or in no orbital, as between the atoms. At the Fermi level it is so large that the named shells are a poor description. Most metals' empty p shells aren't projected on, so their neighbours' counts and shares take in part of that weight."]}, "run_times": {"this_property": ["Our DFT code, r²SCAN single point with density of states (6 atoms, 9×9×9 k-mesh, 16×16×16 k-mesh for the density of states): 30 s on 4 vCPUs (AMD EPYC)."]}}